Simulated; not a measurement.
{"formula": "SrLaPt2Zn2", "space_group": "P-3m1", "property": "relaxed structure and formation energy", "method": {"name": "r²SCAN", "program": "our DFT code", "known_error": "On alloys and other crystals with few anions or none in our tests, it missed measured formation enthalpies by 0.05 eV per atom and volumes by 1.5% on average. Its competing phases and elements may have used any of our builds. Put on one zero, their energies agreed within 0.13 meV per atom in nine of ten, but about one magnetic run in fifty ended in another state."}, "notes": ["A learned potential took the relaxation's first steps, and DFT finished it. No distortion of lower symmetry was looked for, except any that an order of spins or orbitals brings, so the crystal may be unstable against one.", "The values with spin–orbit coupling rest on a further run, with no atom moved. All the others leave it out. In our tests on six compounds, our DFT code and VASP differed by 0.01 eV per atom on average in the coupling's effect on the formation energy.", "The hull is built from a list of measured and predicted phases of these elements, in the same method. Most of those were relaxed by a learned potential and then loosely by DFT, which in a few left the potential's cell as it was.", "In our tests the cohesive energies of 22 transition metals missed by 0.4 eV per atom on average, and a compound carries its elements' errors in proportion.", "The states at the Fermi level are averaged over about 0.1 eV.", "Our list of phases has no other structure of this formula, so none was compared."], "values": {"formation_energy_eV_per_atom": -0.868, "energy_above_hull_meV_per_atom": 7, "cohesive_energy_eV_per_atom": 4.21, "band_gap_eV": 0.0, "states_at_fermi_level_per_eV_per_atom": 0.72, "unenhanced_sommerfeld_coefficient_mJ_per_K2_per_mol_of_atoms": 1.7, "density_g_per_cm3": 8.97, "volume_Å3_per_atom": 23.05, "magnetic_order": "none", "formation_energy_with_spin_orbit_eV_per_atom": -0.844, "band_gap_with_spin_orbit_eV": 0.0, "states_at_fermi_level_with_spin_orbit_per_eV_per_atom": 0.67, "dimensions_of_bonding": 3, "is_polar": false, "nearest_neighbours_Å": {"Pt–Zn": 2.55, "La–Pt": 3.15, "Sr–Zn": 3.3}, "neighbours": {"Sr": "6 Zn at 3.30 Å and 6 Pt at 3.39 Å", "La": "6 Pt at 3.15 Å and 6 Zn at 3.24 Å", "Pt": "3 Zn at 2.55 Å, 3 La at 3.15 Å and 3 Sr at 3.39 Å", "Zn": "3 Pt at 2.55 Å, 3 La at 3.24 Å and 3 Sr at 3.30 Å"}, "lowest_mixture_of_other_formulas": [{"formula": "LaPtZn", "space_group": "Pnma", "share_of_atoms": 0.5, "formation_energy_eV_per_atom": -0.972, "structure_is_by_analogy": true}, {"formula": "SrPtZn", "space_group": "P6_3/mmc", "share_of_atoms": 0.5, "formation_energy_eV_per_atom": -0.778, "structure_is_from": "Alexandria"}], "energy_above_that_mixture_meV_per_atom": 7}, "structure": {"cell": {"a": 4.416, "c": 8.189}, "sites": [["Sr", "1a", 0, 0, 0], ["La", "1b", 0, 0, 0.5], ["Pt", "2d", "1/3", "2/3", 0.2736], ["Zn", "2d", "1/3", "2/3", 0.7441]], "relaxed_in": "r²SCAN", "before_relaxation": {"source": "a calculated one from the Alexandria database", "space_group": "P-3m1", "cell": {"a": 4.468, "c": 8.128}, "sites": [["Sr", "1a", 0, 0, 0], ["La", "1b", 0, 0, 0.5], ["Pt", "2d", "1/3", "2/3", 0.2745], ["Zn", "2d", "1/3", "2/3", 0.7422]]}}, "notes_on_the_results": {"notes": ["The formation energy is relative to fcc Sr (ferromagnetic in r²SCAN, unlike the real metal; the moments lower that metal by about 8 meV per Sr atom), double hcp La, fcc Pt and hcp Zn.", "The relaxed crystal is itself among the listed phases, one from Alexandria.", "No lower state came from starting with parallel spins."]}, "run_times": {"relaxation_and_ground_state": ["The learned potential PET-MAD, first guess at the structure, which DFT may not use (6 atoms): 12 s on 4 vCPUs (Intel Xeon).", "Our DFT code, r²SCAN single point, 5 runs (6 atoms): from 11 s (288 k-points, spin-polarised, light settings) to 27 s (726 k-points) on 4 vCPUs, summing to 90 s.", "Our DFT code, r²SCAN relaxation (6 atoms, 375 k-points, 4 steps): 18 s on 4 vCPUs (Intel Xeon).", "Our DFT code, r²SCAN single point with band energies (6 atoms, 375 k-points, bands at 208 k-points): 17 s on 4 vCPUs (Intel Xeon).", "Our DFT code, r²SCAN single point with density of states (6 atoms, 196 k-points, 1,568-point k-mesh for the density of states): 12 s on 4 vCPUs (Intel Xeon).", "Our DFT code, r²SCAN+SOC single point with density of states (6 atoms, 196 k-points, 1,568-point k-mesh for the density of states): 16 s on 16 vCPUs (AMD EPYC).", "Together these used 14 vCPU-minutes."]}}